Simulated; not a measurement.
{"formula": "Ca10Bi3Sb3", "space_group": "P-62m", "property": "orbital make-up of the electronic states", "method": {"name": "r²SCAN+rVV10, with Löwdin's projections of the states", "program": "our DFT code", "known_error": "In our tests on 61 crystals, our DFT code and VASP agreed within 0.05 eV on a centre and 1 point on a share nine times in ten, but another choice of orbitals often changes a share by 10 to 60% of itself, and typically moves a centre by 0.1 eV, or by 0.3 for an early metal's d and 0.7 for a metal's p."}, "notes": ["Our DFT code projects the states on free atoms' orbitals, made orthogonal by Löwdin's method, and our own script averages over energy, so counts and shares are approximate.", "A shell's centre is the mean energy of the middle 80% of its filled states, over all its element's atoms, and its marks are the means around their 10% and 90% points. Its count includes its share of the bonds, so a formally empty shell has one too.", "Energies are from the Fermi level, and states are counted down to −17 eV. A shell may have gaps between its marks, so its centre is a mean and needn't be a level. Weight in a distant band can pull a mark far out, and the centre too.", "Densities of states are of both spins, and are converged to about 5%, except beside narrow peaks and in dips. Those at the Fermi level are averaged over about 0.1 eV, so beside a steep edge they take in its tail.", "The rest of the states lies in shells that aren't named, such as most elements' outer s, or in no orbital, as between the atoms. Most metals' empty p shells aren't projected on, so their neighbours' counts and shares take in part of that weight.", "The empty d shell of Ca is projected on for the shares, and not for the counts.", "The d shell of Ca is wide enough to take in part of the neighbours' states, so its weight at the Fermi level can be too high.", "These states are calculated without spin–orbit coupling, which would split Bi 6p and Sb 5p."], "caution": "The crystal's structure or ground state is in some doubt; see the notes after the results.", "structure": {"cell": {"a": 9.084, "c": 6.997}, "sites": [["Ca", "3f", 0.2505, 0, 0], ["Ca", "3g", 0.7488, 0, 0.5], ["Ca", "4h", "1/3", "2/3", 0.2528], ["Bi", "3f", 0.6104, 0, 0], ["Sb", "3g", 0.3887, 0, 0.5]], "relaxed_in": "r²SCAN+rVV10", "starting_structure": "a calculated one from the Alexandria database"}, "values": {"filled_shells": {"Bi 6s": {"electrons_per_atom": 1.8, "centre_eV": -11.27, "lower_mark_eV": -11.5, "upper_mark_eV": -10.1}, "Bi 6p": {"electrons_per_atom": 4.9, "centre_eV": -2.66, "lower_mark_eV": -4.0, "upper_mark_eV": -1.5}, "Sb 5s": {"electrons_per_atom": 1.8, "centre_eV": -9.62, "lower_mark_eV": -9.8, "upper_mark_eV": -8.4}, "Sb 5p": {"electrons_per_atom": 4.9, "centre_eV": -2.76, "lower_mark_eV": -4.0, "upper_mark_eV": -1.5}}, "states_at_the_fermi_level_per_eV_per_atom": 0.096, "mean_states_per_eV_per_atom_in_ranges_from_the_fermi_level": {"−1.5 to 0 eV": 0.19, "−0.3 to 0 eV": 0.065, "0 to 0.3 eV": 0.13, "0 to 1.5 eV": 0.69}, "shares_at_the_fermi_level_percent": {"Ca 3d": 60, "Bi 6p": 4, "Sb 5p": 4, "Bi 6s": 1, "Sb 5s": 1, "the rest": 30}, "states_at_the_fermi_level_per_eV_per_atom_of_its_element": {"Ca 3d": 0.093, "Bi 6s": 0.004, "Bi 6p": 0.021, "Sb 5s": 0.004, "Sb 5p": 0.02}}, "ground_state": {"method": "r²SCAN+rVV10", "program": "our DFT code", "energy_above_hull_meV_per_atom": 12, "magnetic_order": "ferromagnetic", "kind_of_order_is_decided_in_this_method": false}, "notes_on_the_results": {"notes": ["Within 1.5 eV of the Fermi level the density of states, per eV and atom and averaged over about 0.1 eV, is highest (1.16) at +1.25 eV. Within 1.5 eV of the Fermi level it is lowest (0.060) at −0.15 eV.", "The remaining notes are on the crystal's structure and ground state.", "The magnetic order is undecided, since a rougher run with opposed spins, which are slight within the atomic spheres, ended near or below parallel spins and wasn't followed up. DFT often gives a metal weak moments that the real one lacks, so this one's may not be real.", "The ground state's bands, in r²SCAN+rVV10, touch or overlap only slightly, and that functional can close a real gap."]}, "run_times": {"this_property": ["Our DFT code, r²SCAN+rVV10 single point with density of states, 2 runs (16 atoms, 5×5×5 k-mesh, 810-point k-mesh for the density of states, spin-polarised): 2.6 to 2.8 min each on 16 vCPUs (AMD EPYC).", "Of these, the runs added for the analysis of the shells (methods run: r²SCAN+rVV10) used 45 vCPU-minutes.", "Of these, the runs added for the analysis of the Fermi level (methods run: r²SCAN+rVV10) used 41 vCPU-minutes.", "A calculation may also rest on runs that weren't added for it."]}}